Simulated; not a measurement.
{"formula": "CeRh2Ge2", "space_group": "I4/mmm", "property": "magnetic moments under pressure", "method": {"name": "r²SCAN, from cells of slightly less and more volume with the shape and atoms relaxed, at 0 K", "program": "dft", "known_error": "In our tests of r²SCAN on three strongly magnetic metals, the net moment's fall with pressure was within 12% of the measured one in two of them, but three times too small in YFe₂, and in 29 crystals whose d ln m/d ln V was 1 or more, another meta-GGA found no magnetic order in half, and typically differed by a factor of two in the rest."}, "notes": ["The remaining notes are on the crystal's structure and ground state.", "r²SCAN leaves the 4f electron of trivalent Ce at the Fermi level, which can make an insulator a metal. A partly filled 4f shell has several states in r²SCAN, and a calculation can end in one that is up to 0.1 eV per atom above the lowest.", "r²SCAN can give a metal moments that are too large, or that the real one lacks, and can choose the wrong order."], "caution": "Some of these results are doubtful; see the notes after them.", "structure": {"cell": {"a": 4.169, "c": 10.473}, "sites": [["Ce", "2a", 0, 0, 0], ["Rh", "4d", 0, 0.5, 0.25], ["Ge", "4e", 0, 0, 0.3745]], "relaxed_in": "r²SCAN", "starting_structure": "a calculated one from the Materials Project"}, "values": {"log_moment_slope_with_log_volume": null, "hydrostatic_bulk_modulus_GPa": 120}, "ground_state": {"method": "r²SCAN", "program": "dft", "energy_above_hull_meV_per_atom": 0, "magnetic_order": "ferromagnetic", "kind_of_order_is_decided_in_this_method": false}, "notes_on_the_results": {"notes": ["With 2% less and more volume (steps of 0.02 in ln V), and the shape and atoms relaxed, in the same magnetic order, the pressure changes by +2.52 and −2.26 GPa, which is a bulk modulus of 120 GPa. Each 1% of volume changes a by 0.29% and c by 0.43%.", "The integral of the spin density's size, which is 0.22 μB per atom, changes by −2.69% when squeezed and by +1.46% when stretched. Those make no single slope, as where the spin state changes. The squeezed side alone gives a d ln m/d ln V of 1.34 and the stretched side 0.73, and neither counts as a result.", "Its elastic constants didn't settle whether the structure is mechanically stable, and these results are for it with its symmetry kept.", "The remaining notes are on the crystal's structure and ground state.", "Learned potentials relaxed some other structures of this formula and put them higher, and DFT didn't calculate them, so one may still be lower.", "The magnetic order is undecided, since the runs disagree on how the lowest states rank.", "The magnetic order is in doubt, since the runs that ranked the orders may have filled the orbitals differently."]}, "run_times": {"this_property": ["r²SCAN relaxation in a fixed cell, 7 runs (5 atoms, 972 k-points, spin-polarised): from 37 s (1 step) to 76 s (3 steps) on 16 vCPUs (AMD EPYC), summing to 6.4 min."]}}